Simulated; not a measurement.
{"formula": "ZrNBr", "space_group": "R-3m", "property": "point defect", "of": {"defect": "S on N's site"}, "method": {"name": "r²SCAN+rVV10 supercell at one k-point, searched from several starting structures in PBEsol, corrected for its size, and set against HSE06's band edges", "program": "VASP 6.6.1, with our DFT code for the band edges and the permittivity, and pydefect 0.10.1 for the correction"}, "notes": ["Charges from +1 to −1 were calculated, in a supercell of 48 atoms whose images lie 9.6 Å apart. There, at one mean-value k-point, away from Γ, VASP relaxed ten defect structures with PBEsol, and then, with r²SCAN+rVV10, the best at each charge that the defect held. A relaxation stops, often at its first step in the second functional, once it is predicted to gain under 4 meV more in the first or 8 meV in the second, and that gain is counted. One that runs out of steps may have up to 50 meV left. The size correction (after Kumagai and Oba) uses a static permittivity of 5.9 to 14.4 by axis.", "Only the nearest neighbours are listed, so longer bonds may be left out.", "The remaining notes are on the crystal's structure and ground state.", "The gap in r²SCAN+rVV10 is typically 20 to 30% too narrow, by our tests."], "caution": "Some of these results are doubtful; see the notes after them.", "values": {"host_band_gap_eV": 2.37, "stable_charges": [1, 0], "transition_levels": [{"charges": "+1/0", "above_valence_band_eV": 2.27, "below_conduction_band_eV": 0.1, "kind": "shallow donor"}], "formation_energy_with_fermi_level_at_valence_band_top_eV": {"+1": -0.03, "0": 2.24}, "formation_energy_with_fermi_level_in_mid_gap_eV": 1.15, "growth_for_these_energies": {"favours_the_defect": "most", "chemical_potentials_from_elements_at_0_K_eV": {"S": -1.82, "N": -2.36}, "in_equilibrium_with": ["solid ZrSBr from Alexandria"]}}, "structure": {"cell": {"a": 3.641, "c": 29.342}, "sites": [["Zr", "6c", 0, 0, 0.1224], ["N", "6c", 0, 0, 0.1961], ["Br", "6c", 0, 0, 0.3884]], "relaxed_in": "r²SCAN+rVV10", "starting_structure": "a calculated one from the Materials Project"}, "ground_state": {"method": "r²SCAN+rVV10", "program": "our DFT code", "energy_above_hull_meV_per_atom": 0, "magnetic_order": "none"}, "notes_on_the_results": {"notes": ["Aligned by the mean electrostatic potential, HSE06's valence-band top lies 0.40 eV below r²SCAN+rVV10's, and its conduction-band bottom 0.24 eV above r²SCAN+rVV10's, whose gap is 1.73 eV with the supercell's settings. Unless it is said below, a deep level stays put while those edges move, so its depth changes by that edge's shift.", "The level (+1/0) is shallow: no deeper state of its electron was found by a search that began in PBEsol, and a hydrogen-like model with a calculated band mass of 0.81 free-electron masses binds it by roughly 0.097 eV.", "At a charge of +1, it has 4 Zr at 2.41 to 2.47 Å and 3 N at 2.80 Å, where N had 4 Zr at 2.15 Å and 3 N at 2.72 Å.", "At a charge of −1 the extra electrons spread widely from each of the search's usual starting structures that settled in PBEsol, whose conduction band lies too low. So four distorted starting structures were relaxed again at a k-point where that band lies 0.48 eV higher. None gave a settled structure with those electrons localised in the gap. A DX centre isn't ruled out.", "Br₂ and N₂ are taken as no richer than at 1000 K and 1 bar, and all else is at 0 K. With the Fermi level less than 0.03 eV above the valence-band top its energy is below zero, so it would form until it had pushed the Fermi level back. The supercell's shape and volume were held, and the strain around this S reaches its images, so the formation energies may be too high or too low."], "on_the_method": {"known_error": "Twenty donors' levels were 0.15 eV from measured ones on average, but the seven deeper than 0.1 eV were 0.4 off and the worst 1.4; formation energies were 0.5 eV off for Schottky and Frenkel pairs, nearly all in halides, and a like calculation of neutral oxygen vacancies was 0.8 eV off."}}, "run_times": {"this_property": ["Our DFT code, r²SCAN single point, 2 runs (6 atoms): 6 s (100 k-points) and 9 s (432 k-points) on 4 vCPUs (AMD EPYC).", "Our DFT code, r²SCAN single point with band energies, 2 runs (6 atoms, 100 k-points): 7 s (bands at 33 k-points) and 8 s (bands at 81 k-points) on 4 vCPUs (AMD EPYC).", "Our DFT code, HSE06 single point with band energies (6 atoms, 100 k-points, bands at 1 k-point): 21 s on 16 vCPUs (AMD EPYC).", "Our DFT code, r²SCAN single point with band energies (6 atoms, 169 k-points, bands at 4 k-points): 6 s on 4 vCPUs (AMD EPYC).", "Our DFT code, r²SCAN DFPT Γ-point phonons, permittivity and Born charges with their ground state (6 atoms, 169 k-points, further k-points of its own for the field's response): 14 s on 16 vCPUs (AMD EPYC).", "pydefect, finite-size charge corrections, 9 runs: 2 s each on 4 vCPUs (AMD EPYC), summing to 18 s.", "Its runs, timed or not, include those on the perfect crystal, and any on an element, but not those behind its hull of competing phases."]}}